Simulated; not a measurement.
{"formula": "Mg2Pd3Bi2", "space_group": "R3m", "property": "relaxed structure and formation energy", "method": {"name": "r²SCAN", "program": "dft", "known_error": "On compounds other than oxides and halides in our tests, it missed measured formation enthalpies by 0.06 eV per atom and volumes by 1.6% on average. Its competing phases and elements may have used any of our builds. Put on one zero, their energies agreed within 0.13 meV per atom in nine of ten, but about one magnetic run in fifty ended in another state."}, "notes": ["A learned potential took the relaxation's first steps, and DFT finished it. No distortion of lower symmetry was looked for, except any that an order of spins or orbitals brings, so the crystal may be unstable against one.", "The values with spin–orbit coupling rest on a further run, with no atom moved. All the others leave it out. In our tests on four compounds of Pb, formation energies lay 0.12 eV per atom below measured enthalpies on average without the coupling, and 0.03 below with it.", "The hull is built from a list of measured and predicted phases of these elements, in the same method. Most of those were relaxed by a learned potential and then loosely by DFT, which in a few left the potential's cell as it was.", "In our tests the cohesive energies of 22 transition metals missed by 0.4 eV per atom on average, and a compound carries its elements' errors in proportion.", "Without spin–orbit coupling, which lowers free atoms of Tl, Pb, Bi and Po, the cohesive energy is too high.", "The states at the Fermi level are averaged over about 0.1 eV.", "A label such as Mg1 counts that element's sites, in the structure's order.", "The formation energy is relative to hcp Mg, fcc Pd (ferromagnetic in r²SCAN, unlike the real metal; the moments lower that metal by about 10 meV per Pd atom) and rhombohedral Bi.", "Our list of phases has no other structure of this formula, so none was compared."], "structure": {"cell": {"a": 4.65, "c": 22.575}, "sites": [["Mg", "3a", 0, 0, 0], ["Mg", "3a", 0, 0, 0.4927], ["Pd", "3a", 0, 0, 0.1232], ["Pd", "3a", 0, 0, 0.6203], ["Pd", "3a", 0, 0, 0.8711], ["Bi", "3a", 0, 0, 0.25], ["Bi", "3a", 0, 0, 0.744]], "relaxed_in": "r²SCAN", "before_relaxation": {"source": "a calculated one from the Open Quantum Materials Database", "space_group": "R3m", "cell": {"a": 4.677, "c": 22.656}, "sites": [["Mg", "3a", 0, 0, 0], ["Mg", "3a", 0, 0, 0.491], ["Pd", "3a", 0, 0, 0.123], ["Pd", "3a", 0, 0, 0.6188], ["Pd", "3a", 0, 0, 0.871], ["Bi", "3a", 0, 0, 0.2499], ["Bi", "3a", 0, 0, 0.7429]]}}, "values": {"formation_energy_eV_per_atom": -0.465, "energy_above_hull_meV_per_atom": 40, "cohesive_energy_eV_per_atom": 3.36, "band_gap_eV": 0.0, "states_at_fermi_level_per_eV_per_atom": 0.37, "unenhanced_sommerfeld_coefficient_mJ_per_K2_per_mol_of_atoms": 0.87, "density_g_per_cm3": 9.26, "volume_Å3_per_atom": 20.13, "magnetic_order": "none", "formation_energy_with_spin_orbit_eV_per_atom": -0.42, "band_gap_with_spin_orbit_eV": 0.0, "states_at_fermi_level_with_spin_orbit_per_eV_per_atom": 0.39, "dimensions_of_bonding": 3, "is_polar": true, "nearest_neighbours_Å": {"Mg–Pd": 2.78, "Pd–Bi": 2.79}, "neighbours": {"Mg1": "5 Pd (1 at 2.78, 3 at 2.88 and 1 at 2.91 Å) and 6 Bi (3 at 3.20 and 3 at 3.28 Å)", "Mg2": "7 Pd (3 at 2.81, 3 at 2.87 and 1 at 2.88 Å) and 3 Bi at 3.26 Å [3 more Bi at 3.37 Å]", "Pd1": "4 Mg (1 at 2.78 and 3 at 2.81 Å), 4 Bi (1 at 2.86 and 3 at 2.88 Å) and 3 Pd at 3.25 Å", "Pd2": "4 Bi (1 at 2.79 and 3 at 2.81 Å), 4 Mg at 2.88 Å and 3 Pd at 3.27 Å", "Pd3": "4 Bi at 2.87 Å, 4 Mg (3 at 2.87 and 1 at 2.91 Å) and 6 Pd (3 at 3.25 and 3 at 3.27 Å)", "Bi1": "7 Pd (3 at 2.81, 1 at 2.86 and 3 at 2.87 Å) and 6 Mg (3 at 3.28 and 3 at 3.37 Å)", "Bi2": "5 Pd (1 at 2.79, 1 at 2.87 and 3 at 2.88 Å) and 6 Mg (3 at 3.20 and 3 at 3.26 Å)"}, "lowest_mixture_of_other_formulas": [{"formula": "MgPdBi", "space_group": "F-43m", "share_of_atoms": 0.429, "formation_energy_eV_per_atom": -0.501, "structure_is_by_analogy": true}, {"formula": "PdBi", "space_group": "P6_3/mmc", "share_of_atoms": 0.286, "formation_energy_eV_per_atom": -0.298, "structure_is_from": "the Materials Project"}, {"formula": "MgPd", "space_group": "Pm-3m", "share_of_atoms": 0.286, "formation_energy_eV_per_atom": -0.717, "structure_is_from": "the Materials Project"}], "energy_above_that_mixture_meV_per_atom": 40}, "notes_on_the_results": {"notes": ["No lower state came from starting with parallel spins."]}, "run_times": {"relaxation_and_ground_state": ["The learned potential PET-MAD, first guess at the structure, which DFT may not use (7 atoms): 10 s on 4 vCPUs (Intel Xeon).", "r²SCAN single point, 5 runs (7 atoms): from 13 s (64 k-points, spin-polarised) to 20 s (784 k-points) on 4 vCPUs, summing to 75 s.", "r²SCAN relaxation (7 atoms, 256 k-points, 4 steps): 23 s on 4 vCPUs (Intel Xeon).", "r²SCAN single point with band energies (7 atoms, 338 k-points, bands at 154 k-points): 31 s on 4 vCPUs (Intel Xeon).", "r²SCAN single point with density of states (7 atoms, 196 k-points, 1,568-point k-mesh for the density of states): 24 s on 4 vCPUs (AMD EPYC).", "r²SCAN+SOC single point with density of states (7 atoms, 196 k-points, 1,568-point k-mesh for the density of states): 30 s on 16 vCPUs (AMD EPYC).", "Together these used 19 vCPU-minutes."]}}